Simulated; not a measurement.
{"material": "amorphous Si₁O₁.₂₂N₀.₅₂ on Si", "family": "amorphous insulators on silicon, germanium and other cubic channels", "design": {"channel": "Si", "host": "Si", "guest": "Si", "share": 0.2, "nitrogen": 0.3}, "what": "one periodic stack of amorphous Si₁O₁.₂₂N₀.₅₂ and Si(001), with two interfaces", "formula": "N30O71Si138", "method": "A stack is periodic, with two abrupt interfaces on Si(001), and has no native oxide, interlayer, hydrogen or fixed charge. The insulator has just enough extra anions to take the electrons of the faces' cut bonds. The insulator was melted and quenched between the faces by the learned potential PET-MAD, with every mass set to 25 u, under restraints that keep the channel whole, its back bonds free of anions, the anions apart and the film unpolarised. Then r²SCAN relaxed it for up to about eight steps at one k-point, with the channel's inner planes held, and lined up the two sides by the potentials at their atoms. The insulator's edges are medians over 6 cells of the glass alone, which PET-MAD quenched and r²SCAN relaxed. They are from PBE0 with 1/ε∞ of exact exchange, in one snapshot of PET-MAD's zero-point and 300 K vibrations. The channel's edges are HSE06's at r²SCAN's lattice, with the valence edge raised as spin–orbit coupling raises r²SCAN's. The code is our DFT code, but for the channel's lattice and spin–orbit shift and the glass's ε∞, which are VASP's.", "check_against_measurements": {"summary": "This method failed its check, against internal photoemission from one group on 12 channels and photoemission from seven groups on silicon. Between channels, a change in the insulator's conduction edge over the channel's valence edge was 0.68 eV off (root mean square), where 0.5 was allowed and predicting no change gives 0.70. A change of insulator was 0.69 eV off for electrons, against 0.64, and 0.87 for holes, against 0.92. Without silica, both were about twice as far off as predicting no change. Against internal photoemission, the conduction edges of insulators other than silica lay 0.5 eV too low on silicon, on average, and 0.5 eV too high on germanium. Barriers for holes were 0.7 eV too high on average, and Al₂O₃'s and HfO₂'s on silicon 0.9 to 2.3 eV too high. Nine of the alloy channels weren't compared, SiGe among them. The channel's gap, which the barrier for electrons subtracts, is unchecked, as are the density, the permittivity and the bonds.", "properties": {}}, "caveats": ["The potential feels no long-range field, and it sets where the ions near the interface end up, and so the interface's dipole. Melting eight pairs again in r²SCAN moved their mean barriers by up to 0.7 eV, and the standard errors leave that out.", "A stack has a gap if r²SCAN gives it over 0.3 eV at its one k-point. The others are averaged in, and the mean is unsound if they are the majority.", "By our own rule, a cell is partly crystallised if its cations' strongest Bragg peak is over half a perfect crystal's. Glassy ones have 0.15 to 0.4 of it, and some lie between.", "The hybrid's gaps of these glasses can miss those of real films by about 2 eV either way. Silica's is 9.9 eV against a measured 8.9 (Afanas'ev and Stesmans, 2000)."], "against_photoemission": "This very pair wasn't compared. In the check's SiO₂ on Si, the insulator's conduction edge over the channel's valence edge is 0.11 eV below the median of 3 series of measurements (whose values span 0.2 eV), and the barrier for holes is 1.13 eV above the median of 5 series of measurements (whose values span 0.5 eV). Nitrogen moves the valence edge, and this design may miss by another amount.", "this_stack": {"electron_barrier_ev": 1.768, "hole_barrier_ev": 3.692, "r2scan_gap_at_one_k_point_ev": 1.137}, "mean_of_all_stacks": {"electron_barrier_ev": 2.329, "hole_barrier_ev": 3.129, "percent_with_a_gap": 60.0}, "partly_crystallised": false, "strongest_bragg_peak_of_the_cations": 0.237, "mean_atom_of_the_channel_faces": {"bonds_to_insulator_anions": 2.062, "bonds_to_insulator_cations": 0.125, "bonds_along_the_face": 0.0, "share_with_under_four_bonds": 0.062}, "largest_force_left_ev_angstrom": 0.093, "quench_ps": 13.8, "structure_from_learned_potential": {"lattice_angstrom": [[10.88, 0.0, 0.0], [0.0, 10.88, 0.0], [0.0, 0.0, 32.388]], "sites_fractional": [["Si", 0.9844, 0.9889, 0.4186], ["Si", 0.2892, 0.2884, 0.4124], ["Si", 0.9991, 0.5058, 0.4227], ["Si", 0.2652, 0.8094, 0.4326], ["Si", 0.4943, 0.0099, 0.4236], ["Si", 0.7064, 0.2259, 0.4154], ["Si", 0.4912, 0.4917, 0.4029], ["Si", 0.7698, 0.7695, 0.4162], ["Si", 0.1199, 0.3793, 0.3789], ["Si", 0.3775, 0.1257, 0.3763], ["Si", 0.1226, 0.8738, 0.38], ["Si", 0.3612, 0.6477, 0.3824], ["Si", 0.6271, 0.3694, 0.3682], ["Si", 0.8709, 0.1303, 0.3793], ["Si", 0.6187, 0.8794, 0.3803], ["Si", 0.8853, 0.6301, 0.3774], ["Si", 0.0014, 0.2501, 0.3368], ["Si", 0.2472, 0.0009, 0.3368], ["Si", 0.005, 0.7521, 0.3352], ["Si", 0.2481, 0.5079, 0.338], ["Si", 0.4968, 0.2442, 0.3319], ["Si", 0.7493, 0.9989, 0.3371], ["Si", 0.4982, 0.7521, 0.3375], ["Si", 0.7573, 0.5054, 0.3349], ["Si", 0.125, 0.125, 0.2939], ["Si", 0.375, 0.375, 0.2939], ["Si", 0.125, 0.625, 0.2939], ["Si", 0.375, 0.875, 0.2939], ["Si", 0.625, 0.125, 0.2939], ["Si", 0.875, 0.375, 0.2939], ["Si", 0.625, 0.625, 0.2939], ["Si", 0.875, 0.875, 0.2939], ["Si", 0.0, 0.0, 0.2519], ["Si", 0.25, 0.25, 0.2519], ["Si", 0.0, 0.5, 0.2519], ["Si", 0.25, 0.75, 0.2519], ["Si", 0.5, 0.0, 0.2519], ["Si", 0.75, 0.25, 0.2519], ["Si", 0.5, 0.5, 0.2519], ["Si", 0.75, 0.75, 0.2519], ["Si", 0.125, 0.375, 0.2099], ["Si", 0.375, 0.125, 0.2099], ["Si", 0.125, 0.875, 0.2099], ["Si", 0.375, 0.625, 0.2099], ["Si", 0.625, 0.375, 0.2099], ["Si", 0.875, 0.125, 0.2099], ["Si", 0.625, 0.875, 0.2099], ["Si", 0.875, 0.625, 0.2099], ["Si", 0.0, 0.25, 0.168], ["Si", 0.25, 0.0, 0.168], ["Si", 0.0, 0.75, 0.168], ["Si", 0.25, 0.5, 0.168], ["Si", 0.5, 0.25, 0.168], ["Si", 0.75, 0.0, 0.168], ["Si", 0.5, 0.75, 0.168], ["Si", 0.75, 0.5, 0.168], ["Si", 0.125, 0.125, 0.126], ["Si", 0.375, 0.375, 0.126], ["Si", 0.125, 0.625, 0.126], ["Si", 0.375, 0.875, 0.126], ["Si", 0.625, 0.125, 0.126], ["Si", 0.875, 0.375, 0.126], ["Si", 0.625, 0.625, 0.126], ["Si", 0.875, 0.875, 0.126], ["Si", 0.0012, 0.9997, 0.084], ["Si", 0.2547, 0.2491, 0.0824], ["Si", 0.9992, 0.4968, 0.0843], ["Si", 0.2544, 0.7503, 0.0835], ["Si", 0.5031, 0.9989, 0.0816], ["Si", 0.7516, 0.2492, 0.0807], ["Si", 0.4988, 0.5021, 0.0815], ["Si", 0.747, 0.7506, 0.0865], ["Si", 0.1269, 0.3772, 0.0409], ["Si", 0.3868, 0.1312, 0.0387], ["Si", 0.1329, 0.8798, 0.0431], ["Si", 0.3688, 0.6267, 0.0373], ["Si", 0.6346, 0.3871, 0.0392], ["Si", 0.8736, 0.1111, 0.0381], ["Si", 0.6295, 0.8646, 0.0407], ["Si", 0.8718, 0.6281, 0.0469], ["Si", 0.033, 0.2145, 0.0039], ["Si", 0.2452, 0.0137, 0.9989], ["Si", 0.0011, 0.7488, 0.0071], ["Si", 0.2055, 0.5391, 0.9967], ["Si", 0.5167, 0.2634, 0.996], ["Si", 0.7902, 0.9416, 0.9978], ["Si", 0.5228, 0.7234, 0.9956], ["Si", 0.7513, 0.529, 0.9958], ["O", 0.2534, 0.4914, 0.9517], ["Si", 0.6449, 0.3676, 0.7951], ["N", 0.0574, 0.8923, 0.7497], ["O", 0.4643, 0.734, 0.7007], ["O", 0.6176, 0.3512, 0.8923], ["N", 0.6082, 0.6483, 0.5697], ["N", 0.6706, 0.9097, 0.8509], ["Si", 0.4916, 0.8613, 0.6756], ["O", 0.568, 0.2951, 0.7586], ["N", 0.9589, 0.3076, 0.7958], ["Si", 0.0643, 0.3571, 0.6361], ["Si", 0.5604, 0.6183, 0.7022], ["Si", 0.8668, 0.193, 0.8028], ["O", 0.0527, 0.9965, 0.5347], ["Si", 0.8835, 0.8087, 0.9239], ["O", 0.8503, 0.3058, 0.8944], ["Si", 0.6134, 0.7023, 0.6194], ["Si", 0.7771, 0.1774, 0.5059], ["Si", 0.3129, 0.2811, 0.6584], ["O", 0.1095, 0.6951, 0.797], ["N", 0.8751, 0.2959, 0.523], ["O", 0.0019, 0.2667, 0.9531], ["N", 0.5775, 0.5721, 0.6494], ["Si", 0.072, 0.6025, 0.7598], ["Si", 0.6347, 0.6031, 0.4769], ["O", 0.715, 0.9733, 0.9552], ["O", 0.1177, 0.7898, 0.5611], ["O", 0.283, 0.8728, 0.7994], ["O", 0.3789, 0.9007, 0.426], ["O", 0.4014, 0.4491, 0.89], ["O", 0.4965, 0.0197, 0.9231], ["O", 0.7417, 0.7605, 0.9154], ["O", 0.3974, 0.9724, 0.682], ["Si", 0.8919, 0.7929, 0.6289], ["O", 0.8966, 0.826, 0.5228], ["O", 0.5907, 0.5984, 0.8878], ["Si", 0.6855, 0.5138, 0.5607], ["O", 0.0081, 0.28, 0.673], ["O", 0.552, 0.4472, 0.8241], ["O", 0.0035, 0.4965, 0.5468], ["Si", 0.9368, 0.9942, 0.7382], ["Si", 0.2622, 0.2444, 0.5082], ["O", 0.2418, 0.099, 0.5158], ["O", 0.0364, 0.4618, 0.9117], ["N", 0.142, 0.1206, 0.9781], ["N", 0.0924, 0.5608, 0.4586], ["Si", 0.8032, 0.3907, 0.4853], ["O", 0.7465, 0.7609, 0.6324], ["O", 0.6251, 0.9069, 0.6904], ["O", 0.8028, 0.4934, 0.5896], ["Si", 0.1316, 0.8432, 0.7949], ["O", 0.1782, 0.8857, 0.6735], ["O", 0.5074, 0.6524, 0.497], ["Si", 0.5573, 0.4167, 0.6374], ["Si", 0.1287, 0.1895, 0.9311], ["N", 0.4242, 0.3346, 0.6223], ["Si", 0.6201, 0.6881, 0.927], ["Si", 0.572, 0.0126, 0.5166], ["O", 0.6972, 0.1189, 0.8929], ["Si", 0.7796, 0.0004, 0.8684], ["O", 0.0339, 0.2889, 0.5917], ["N", 0.633, 0.6193, 0.9751], ["N", 0.1071, 0.9262, 0.8393], ["O", 0.2079, 0.3802, 0.6451], ["Si", 0.0835, 0.81, 0.7033], ["Si", 0.4352, 0.3733, 0.5717], ["O", 0.9223, 0.6032, 0.7543], ["O", 0.0769, 0.0381, 0.4554], ["O", 0.73, 0.7077, 0.4613], ["O", 0.2205, 0.6072, 0.5236], ["O", 0.4944, 0.9767, 0.5572], ["O", 0.3824, 0.2815, 0.5373], ["O", 0.6081, 0.3437, 0.6773], ["N", 0.7271, 0.268, 0.466], ["O", 0.3907, 0.3958, 0.4209], ["Si", 0.4166, 0.8846, 0.5868], ["N", 0.8832, 0.0779, 0.8384], ["Si", 0.5393, 0.4657, 0.8738], ["O", 0.3848, 0.2996, 0.7018], ["O", 0.6168, 0.1096, 0.4189], ["O", 0.1245, 0.6725, 0.7174], ["O", 0.0019, 0.0612, 0.6983], ["O", 0.3055, 0.0907, 0.8452], ["Si", 0.9971, 0.8767, 0.5569], ["O", 0.7504, 0.6925, 0.805], ["O", 0.8617, 0.1001, 0.7615], ["O", 0.657, 0.1308, 0.5314], ["Si", 0.5139, 0.3556, 0.7179], ["N", 0.8975, 0.9448, 0.8978], ["O", 0.6722, 0.9042, 0.5042], ["O", 0.4977, 0.503, 0.7251], ["N", 0.092, 0.1279, 0.8852], ["O", 0.3029, 0.9325, 0.9608], ["O", 0.5959, 0.4008, 0.5834], ["O", 0.8639, 0.8834, 0.4423], ["O", 0.4084, 0.5116, 0.5562], ["Si", 0.1001, 0.3245, 0.7818], ["O", 0.14, 0.2343, 0.7408], ["N", 0.7246, 0.2587, 0.8216], ["Si", 0.9406, 0.5475, 0.5912], ["Si", 0.0035, 0.0129, 0.8657], ["Si", 0.999, 0.5891, 0.9372], ["Si", 0.3332, 0.386, 0.9291], ["Si", 0.2679, 0.9451, 0.8444], ["O", 0.3056, 0.9618, 0.6087], ["O", 0.852, 0.0551, 0.4931], ["Si", 0.4093, 0.8986, 0.927], ["N", 0.6276, 0.196, 0.9703], ["O", 0.6263, 0.8698, 0.7698], ["N", 0.2124, 0.8467, 0.486], ["N", 0.2238, 0.1453, 0.6644], ["O", 0.0074, 0.4931, 0.6307], ["Si", 0.0115, 0.335, 0.5451], ["O", 0.1978, 0.2906, 0.82], ["Si", 0.9219, 0.3813, 0.929], ["O", 0.4906, 0.0309, 0.4761], ["N", 0.8596, 0.4931, 0.9581], ["N", 0.2462, 0.271, 0.9084], ["O", 0.5968, 0.5273, 0.4371], ["Si", 0.2284, 0.7554, 0.5298], ["Si", 0.4658, 0.6474, 0.5452], ["Si", 0.6231, 0.08, 0.9397], ["N", 0.711, 0.5005, 0.5095], ["O", 0.8319, 0.8934, 0.7263], ["N", 0.3678, 0.765, 0.5554], ["N", 0.9809, 0.7061, 0.9073], ["O", 0.9365, 0.6909, 0.5946], ["N", 0.1448, 0.3505, 0.5173], ["N", 0.8985, 0.8386, 0.9778], ["Si", 0.1283, 0.5084, 0.5036], ["O", 0.2767, 0.2445, 0.4597], ["O", 0.7268, 0.4686, 0.7701], ["Si", 0.7777, 0.605, 0.7636], ["N", 0.493, 0.7742, 0.9442], ["Si", 0.215, 0.2031, 0.8601], ["O", 0.4215, 0.3372, 0.9654], ["Si", 0.0936, 0.1787, 0.6976], ["Si", 0.6831, 0.8218, 0.8125], ["Si", 0.6974, 0.837, 0.7268], ["O", 0.9284, 0.9118, 0.6002], ["Si", 0.7226, 0.2631, 0.8743], ["O", 0.8803, 0.4461, 0.4479], ["Si", 0.2687, 0.9935, 0.6573], ["Si", 0.8157, 0.9102, 0.4924], ["N", 0.5059, 0.8177, 0.6245], ["N", 0.0834, 0.6317, 0.9812], ["Si", 0.1513, 0.9939, 0.4968], ["N", 0.6941, 0.6761, 0.7236], ["O", 0.1292, 0.467, 0.765], ["O", 0.9661, 0.7877, 0.6711], ["O", 0.3403, 0.8787, 0.8824]]}, "structure_after_r2scan": {"lattice_angstrom": [[10.88, 0.0, 0.0], [0.0, 10.88, 0.0], [0.0, 0.0, 32.388]], "sites_fractional": [["Si", 0.9824, 0.9919, 0.4183], ["Si", 0.2882, 0.2911, 0.4135], ["Si", 0.9998, 0.5056, 0.4233], ["Si", 0.2637, 0.8115, 0.4322], ["Si", 0.4944, 0.0109, 0.4249], ["Si", 0.7039, 0.2268, 0.4159], ["Si", 0.4874, 0.4901, 0.4047], ["Si", 0.7682, 0.7709, 0.4164], ["Si", 0.1192, 0.3791, 0.3795], ["Si", 0.3765, 0.1285, 0.3778], ["Si", 0.1204, 0.8756, 0.3802], ["Si", 0.3604, 0.6468, 0.3833], ["Si", 0.6234, 0.3709, 0.369], ["Si", 0.8688, 0.1335, 0.3797], ["Si", 0.6167, 0.8795, 0.3809], ["Si", 0.8854, 0.6313, 0.3783], ["Si", 0.0013, 0.25, 0.3366], ["Si", 0.2483, 0.0025, 0.3371], ["Si", 0.0046, 0.7519, 0.335], ["Si", 0.2477, 0.5079, 0.3383], ["Si", 0.4961, 0.2437, 0.3322], ["Si", 0.7491, 0.9985, 0.3373], ["Si", 0.4975, 0.7512, 0.3376], ["Si", 0.7565, 0.5047, 0.3354], ["Si", 0.125, 0.125, 0.2939], ["Si", 0.375, 0.375, 0.2939], ["Si", 0.125, 0.625, 0.2939], ["Si", 0.375, 0.875, 0.2939], ["Si", 0.625, 0.125, 0.2939], ["Si", 0.875, 0.375, 0.2939], ["Si", 0.625, 0.625, 0.2939], ["Si", 0.875, 0.875, 0.2939], ["Si", 0.0, 0.0, 0.2519], ["Si", 0.25, 0.25, 0.2519], ["Si", 0.0, 0.5, 0.2519], ["Si", 0.25, 0.75, 0.2519], ["Si", 0.5, 0.0, 0.2519], ["Si", 0.75, 0.25, 0.2519], ["Si", 0.5, 0.5, 0.2519], ["Si", 0.75, 0.75, 0.2519], ["Si", 0.125, 0.375, 0.2099], ["Si", 0.375, 0.125, 0.2099], ["Si", 0.125, 0.875, 0.2099], ["Si", 0.375, 0.625, 0.2099], ["Si", 0.625, 0.375, 0.2099], ["Si", 0.875, 0.125, 0.2099], ["Si", 0.625, 0.875, 0.2099], ["Si", 0.875, 0.625, 0.2099], ["Si", 0.0, 0.25, 0.168], ["Si", 0.25, 0.0, 0.168], ["Si", 0.0, 0.75, 0.168], ["Si", 0.25, 0.5, 0.168], ["Si", 0.5, 0.25, 0.168], ["Si", 0.75, 0.0, 0.168], ["Si", 0.5, 0.75, 0.168], ["Si", 0.75, 0.5, 0.168], ["Si", 0.125, 0.125, 0.126], ["Si", 0.375, 0.375, 0.126], ["Si", 0.125, 0.625, 0.126], ["Si", 0.375, 0.875, 0.126], ["Si", 0.625, 0.125, 0.126], ["Si", 0.875, 0.375, 0.126], ["Si", 0.625, 0.625, 0.126], ["Si", 0.875, 0.875, 0.126], ["Si", 1.0, 0.0001, 0.0844], ["Si", 0.2544, 0.2483, 0.0829], ["Si", 0.9994, 0.4959, 0.0849], ["Si", 0.253, 0.7507, 0.0842], ["Si", 0.5025, 0.9989, 0.0823], ["Si", 0.75, 0.2492, 0.0815], ["Si", 0.4983, 0.5022, 0.0821], ["Si", 0.7464, 0.7501, 0.0869], ["Si", 0.1252, 0.3746, 0.0413], ["Si", 0.3852, 0.1297, 0.0393], ["Si", 0.13, 0.8781, 0.0438], ["Si", 0.365, 0.625, 0.0382], ["Si", 0.6315, 0.3849, 0.0398], ["Si", 0.8687, 0.1095, 0.0386], ["Si", 0.6256, 0.8635, 0.0414], ["Si", 0.8699, 0.6255, 0.0477], ["Si", 0.0298, 0.2114, 0.0059], ["Si", 0.2438, 0.0111, 0.0009], ["Si", 0.9977, 0.7468, 0.0087], ["Si", 0.2018, 0.5354, 0.9977], ["Si", 0.5126, 0.2615, 0.9971], ["Si", 0.7856, 0.9398, 0.9989], ["Si", 0.5196, 0.7206, 0.9976], ["Si", 0.7479, 0.5258, 0.9977], ["O", 0.2506, 0.4898, 0.9525], ["Si", 0.6416, 0.3658, 0.7957], ["N", 0.0563, 0.8885, 0.7514], ["O", 0.4648, 0.7353, 0.7011], ["O", 0.6148, 0.3475, 0.8933], ["N", 0.6044, 0.6493, 0.5704], ["N", 0.6651, 0.9048, 0.8526], ["Si", 0.4926, 0.8627, 0.6759], ["O", 0.5633, 0.296, 0.759], ["N", 0.9577, 0.3037, 0.7979], ["Si", 0.0571, 0.3528, 0.6375], ["Si", 0.5594, 0.6186, 0.7026], ["Si", 0.8643, 0.19, 0.804], ["O", 0.0499, 1.0, 0.5358], ["Si", 0.8788, 0.8045, 0.9258], ["O", 0.847, 0.3006, 0.8957], ["Si", 0.6127, 0.7035, 0.6196], ["Si", 0.7745, 0.1799, 0.5063], ["Si", 0.3084, 0.2824, 0.659], ["O", 0.1093, 0.6903, 0.798], ["N", 0.8713, 0.2982, 0.5244], ["O", 0.9966, 0.2616, 0.9547], ["N", 0.5764, 0.5732, 0.65], ["Si", 0.0712, 0.5988, 0.7605], ["Si", 0.633, 0.6052, 0.4771], ["O", 0.7129, 0.973, 0.956], ["O", 0.1166, 0.7947, 0.5628], ["O", 0.2809, 0.8682, 0.8016], ["O", 0.3794, 0.9016, 0.4295], ["O", 0.3973, 0.4428, 0.8906], ["O", 0.4935, 0.0164, 0.9243], ["O", 0.7372, 0.7564, 0.9176], ["O", 0.3986, 0.9733, 0.683], ["Si", 0.8922, 0.7919, 0.6299], ["O", 0.8938, 0.8289, 0.5239], ["O", 0.586, 0.5931, 0.8899], ["Si", 0.682, 0.5157, 0.5611], ["O", 0.0049, 0.2751, 0.675], ["O", 0.549, 0.4452, 0.825], ["O", 0.9995, 0.4941, 0.5497], ["Si", 0.9366, 0.9908, 0.7397], ["Si", 0.2589, 0.2424, 0.5086], ["O", 0.2391, 0.0976, 0.5169], ["O", 0.0319, 0.4574, 0.9134], ["N", 0.1397, 0.1181, 0.9803], ["N", 0.094, 0.5569, 0.4599], ["Si", 0.8012, 0.3931, 0.4857], ["O", 0.7469, 0.7583, 0.6335], ["O", 0.6256, 0.9069, 0.6918], ["O", 0.7964, 0.4969, 0.5913], ["Si", 0.1301, 0.8386, 0.7965], ["O", 0.1812, 0.8842, 0.6758], ["O", 0.5055, 0.6542, 0.4974], ["Si", 0.5521, 0.4197, 0.6376], ["Si", 0.124, 0.1845, 0.9328], ["N", 0.4185, 0.3377, 0.6227], ["Si", 0.6155, 0.6838, 0.929], ["Si", 0.5707, 0.0153, 0.5174], ["O", 0.6926, 0.116, 0.8935], ["Si", 0.7743, 0.9962, 0.8696], ["O", 0.0286, 0.2846, 0.5931], ["N", 0.6294, 0.6165, 0.9774], ["N", 0.1036, 0.9217, 0.8409], ["O", 0.2005, 0.3787, 0.6465], ["Si", 0.0837, 0.8082, 0.7045], ["Si", 0.4306, 0.3742, 0.5716], ["O", 0.9214, 0.6, 0.7555], ["O", 0.0721, 0.0384, 0.4564], ["O", 0.727, 0.7113, 0.4619], ["O", 0.2152, 0.6071, 0.5268], ["O", 0.4932, 0.9788, 0.5581], ["O", 0.3807, 0.2809, 0.5373], ["O", 0.6027, 0.3448, 0.6772], ["N", 0.7253, 0.2708, 0.4666], ["O", 0.3912, 0.3949, 0.4261], ["Si", 0.416, 0.8855, 0.5872], ["N", 0.8782, 0.0746, 0.8398], ["Si", 0.5354, 0.4613, 0.8749], ["O", 0.3795, 0.3039, 0.7024], ["O", 0.6206, 0.1063, 0.4214], ["O", 0.1238, 0.6701, 0.7185], ["O", 0.0027, 0.0559, 0.6996], ["O", 0.3008, 0.0864, 0.847], ["Si", 0.9949, 0.8798, 0.5576], ["O", 0.7495, 0.6905, 0.8055], ["O", 0.8631, 0.0983, 0.7624], ["O", 0.6557, 0.1332, 0.5326], ["Si", 0.5103, 0.3572, 0.7181], ["N", 0.8921, 0.9396, 0.8988], ["O", 0.6702, 0.906, 0.5057], ["O", 0.496, 0.5045, 0.7258], ["N", 0.0879, 0.1221, 0.887], ["O", 0.3018, 0.93, 0.9629], ["O", 0.5919, 0.4017, 0.5841], ["O", 0.8618, 0.8853, 0.4429], ["O", 0.4067, 0.5121, 0.5561], ["Si", 0.0983, 0.3207, 0.7831], ["O", 0.1377, 0.2294, 0.7425], ["N", 0.7216, 0.2566, 0.8222], ["Si", 0.9362, 0.5452, 0.5933], ["Si", 0.998, 0.008, 0.867], ["Si", 0.9943, 0.5842, 0.939], ["Si", 0.3286, 0.3828, 0.9301], ["Si", 0.2644, 0.9408, 0.8463], ["O", 0.3057, 0.962, 0.61], ["O", 0.8489, 0.0571, 0.4941], ["Si", 0.4065, 0.8953, 0.9287], ["N", 0.624, 0.1951, 0.9712], ["O", 0.6241, 0.8666, 0.771], ["N", 0.2073, 0.8455, 0.4868], ["N", 0.2228, 0.1437, 0.6658], ["O", 0.9957, 0.4867, 0.6337], ["Si", 0.008, 0.3345, 0.5467], ["O", 0.1947, 0.2866, 0.8216], ["Si", 0.9175, 0.3767, 0.9305], ["O", 0.4883, 0.0362, 0.4774], ["N", 0.856, 0.4878, 0.9598], ["N", 0.2407, 0.2671, 0.9101], ["O", 0.5954, 0.5271, 0.4381], ["Si", 0.2245, 0.7562, 0.5308], ["Si", 0.4631, 0.6491, 0.5453], ["Si", 0.6193, 0.0785, 0.9408], ["N", 0.7092, 0.5034, 0.5102], ["O", 0.8307, 0.8903, 0.729], ["N", 0.3649, 0.7657, 0.5566], ["N", 0.9766, 0.7021, 0.9096], ["O", 0.9413, 0.6884, 0.5973], ["N", 0.1443, 0.3499, 0.5205], ["N", 0.8942, 0.8366, 0.9796], ["Si", 0.1302, 0.506, 0.5047], ["O", 0.265, 0.2429, 0.4601], ["O", 0.7254, 0.4663, 0.7713], ["Si", 0.7766, 0.6026, 0.7643], ["N", 0.4897, 0.7713, 0.9461], ["Si", 0.2102, 0.199, 0.8618], ["O", 0.4172, 0.3352, 0.9665], ["Si", 0.0922, 0.1749, 0.699], ["Si", 0.6803, 0.8189, 0.8138], ["Si", 0.6959, 0.8351, 0.7281], ["O", 0.9266, 0.9111, 0.6013], ["Si", 0.7196, 0.2596, 0.875], ["O", 0.8795, 0.4504, 0.4494], ["Si", 0.2693, 0.9927, 0.6584], ["Si", 0.8129, 0.9122, 0.4927], ["N", 0.5069, 0.8203, 0.625], ["N", 0.0789, 0.6274, 0.9832], ["Si", 0.1477, 0.9933, 0.4973], ["N", 0.6927, 0.6744, 0.7248], ["O", 0.1272, 0.4628, 0.766], ["O", 0.9659, 0.7897, 0.6725], ["O", 0.3366, 0.8749, 0.8844]]}, "definitions": "The barrier for holes is the channel's valence edge less the insulator's, and that for electrons is the insulator's conduction edge less the channel's. By our own rule, the glass's valence edge passes over one filled level for every 20 anions, which in oxides usually puts it 0.2 to 0.7 eV under the highest, and with nitrogen can put it further. Its conduction edge passes over up to as many empty levels that are spread over fewer than ten atoms.", "run_times": ["r²SCAN and HSE06 on the channel's crystal in our DFT code (8 atoms): 26 s on 16 vCPUs (Intel Xeon).", "melt, quench and vibrations of the glass with PET-MAD, 6 runs (118 atoms): 2,823 to 2,901 s each on 4 vCPUs (AMD EPYC).", "r²SCAN relaxation of the glass in our DFT code, 6 runs (118 atoms): 81 to 374 s each on 16 vCPUs (AMD EPYC, Intel Xeon).", "levels of the glass in our DFT code, once with HSE06 and twice with dielectric-dependent PBE0, 6 runs (118 atoms): 159 to 203 s each on 16 vCPUs (AMD EPYC).", "melt and quench of the insulator on the channel with PET-MAD, 10 runs (239 atoms): 878 to 1,660 s each on 16 vCPUs (AMD EPYC).", "r²SCAN relaxation of the stack in our DFT code, 10 runs (239 atoms): 88 to 274 s each on 16 vCPUs (AMD EPYC, Intel Xeon)."]}